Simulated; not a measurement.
{"formula": "YPSe2S2", "space_group": "P-1", "property": "orbital make-up of the electronic states", "method": {"name": "r²SCAN+rVV10, with Löwdin's projections of the states", "program": "our DFT code", "known_error": "In our tests on 61 crystals, our DFT code and VASP agreed within 0.05 eV on a centre and 1 point on a share nine times in ten, but another choice of orbitals often changes a share by 10 to 60% of itself, and typically moves a centre by 0.1 eV, or by 0.3 for an early metal's d and 0.7 for a metal's p."}, "notes": ["Our DFT code projects the states on free atoms' orbitals, made orthogonal by Löwdin's method, and our own script averages over energy, so counts and shares are approximate.", "A shell's centre is the mean energy of the middle 80% of its filled states, over all its element's atoms, and its marks are the means around their 10% and 90% points. Its count includes its share of the bonds, so a formally empty shell has one too.", "Energies are from the valence-band top, and states are counted down to −17 eV. A shell may have gaps between its marks, so its centre is a mean and needn't be a level. Weight in a distant band can pull a mark far out, and the centre too.", "The shares of the highest filled and the lowest empty state are means over any states that are degenerate with them. Those within 0.3 eV can differ, since a flatter band nearby can outweigh that state.", "The rest of the states lies in shells that aren't named, such as most elements' outer s, or in no orbital, as between the atoms. Most metals' empty p shells aren't projected on, so their neighbours' counts and shares take in part of that weight.", "The d shell of Y is wide enough to take in part of the neighbours' states, so its weight in the filled states can be too high.", "These states are calculated without spin–orbit coupling, which would split Se 4p.", "The remaining notes are on the crystal's structure and ground state.", "The gap in r²SCAN+rVV10 is typically 20 to 30% too narrow, by our tests."], "values": {"filled_shells": {"Y 4d": {"electrons_per_atom": 1.7, "centre_eV": null, "lower_mark_eV": null, "upper_mark_eV": -1.2}, "P 3p": {"electrons_per_atom": 2.9, "centre_eV": null, "lower_mark_eV": null, "upper_mark_eV": -4.3}, "Se 4p": {"electrons_per_atom": 4.4, "centre_eV": -2.25, "lower_mark_eV": -5.6, "upper_mark_eV": -0.6}, "S 3p": {"electrons_per_atom": 4.5, "centre_eV": -2.96, "lower_mark_eV": -6.1, "upper_mark_eV": -1.2}}, "shares_within_0.3_eV_of_the_valence_band_top_percent": {"Se 4p": 80, "S 3p": 12, "Y 4d": 3, "P 3p": 1, "the rest": 3}, "shares_within_0.3_eV_of_the_conduction_band_bottom_percent": {"Y 4d": 41, "Se 4p": 16, "S 3p": 13, "P 3p": 1, "the rest": 28}, "shares_of_the_highest_filled_state_percent": {"Se 4p": 83, "S 3p": 11, "Y 4d": 2, "P 3p": 1, "the rest": 3}, "shares_of_the_lowest_empty_state_percent": {"Y 4d": 40, "Se 4p": 19, "S 3p": 10, "P 3p": 1, "the rest": 31}}, "structure": {"cell": {"a": 6.489, "b": 6.548, "c": 7.028, "alpha": 88.51, "beta": 87.02, "gamma": 86.55}, "sites": [["Y", "2i", 0.2037, 0.2248, 0.0611], ["P", "2i", 0.2966, 0.7519, 0.7941], ["Se", "2i", 0.3724, 0.7629, 0.0995], ["Se", "2i", 0.4293, 0.2584, 0.393], ["S", "2i", 0.0972, 0.0034, 0.746], ["S", "2i", 0.1081, 0.5135, 0.7616]], "relaxed_in": "r²SCAN+rVV10", "starting_structure": "a calculated one from the Open Quantum Materials Database"}, "ground_state": {"method": "r²SCAN+rVV10", "program": "our DFT code", "energy_above_hull_meV_per_atom": 5, "magnetic_order": "none"}, "notes_on_the_results": {"notes": ["Part of Y 4d lies far down, among the s bands, which pull its lower mark down to −12.1 eV, and can pull its centre too, which comes out at −3.59 eV, so neither is given as a value.", "Part of P 3p lies far down, among the s bands, which pull its lower mark down to −13.2 eV, and can pull its centre too, which comes out at −7.43 eV, so neither is given as a value."]}, "run_times": {"this_property": ["Our DFT code, r²SCAN+rVV10 single point with density of states (12 atoms, 4×4×4 k-mesh, 648-point k-mesh for the density of states): 46 s on 16 vCPUs (AMD EPYC)."]}}